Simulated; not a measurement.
{"formula": "CuSeF", "space_group": "P2/m", "property": "magnetic ground state among collinear orders", "method": {"name": "r²SCAN", "program": "dft", "known_error": "On oxides and halides that come out as metals without a U in our tests, it told rightly whether a magnet has a net moment or is an antiferromagnet in 25 of 44, and gave moments to 32 of 38 that have no magnetic order. Its competing phases and elements may have used one too. Put on one zero, their energies agreed within 0.13 meV per atom in nine of ten, but about one magnetic run in fifty ended in another state."}, "notes": ["The moments are spins alone, and a site's is that within a sphere whose radius is about 0.4 of its atom's shortest bond.", "A label such as Cu1 counts that element's sites, in the structure's order.", "Without a U, r²SCAN can turn an insulating oxide or halide with moments into a metal."], "caution": "Some of these results are doubtful; see the notes after them.", "values": {"magnetic_order": "antiferromagnetic", "kind_of_order_is_decided_in_this_method": false, "net_moment_μB_per_formula_unit": 0.0, "site_moments_μB": {"Cu1": [0.22, -0.22], "Cu2": [0.12, -0.12]}, "list_of_orders": [{"order": "the ground state's order (spins opposed in all of the Cu1–Cu1 pairs at 3.40 Å and none at 4.98 Å)", "energy_meV_per_magnetic_atom": -1.6}, {"order": "spins opposed in all of the Cu1–Cu1 pairs at 3.40 Å and all at 4.98 Å", "energy_meV_per_magnetic_atom": -1.1}, {"order": "no moments", "energy_meV_per_magnetic_atom": 0}]}, "structure": {"cell": {"a": 4.981, "b": 3.397, "c": 5.677, "beta": 104.9}, "sites": [["Cu", "1a", 0, 0, 0], ["Cu", "1h", 0.5, 0.5, 0.5], ["Se", "2m", 0.2024, 0, 0.6503], ["F", "2n", 0.2501, 0.5, 0.1606]], "relaxed_in": "r²SCAN", "starting_structure": "a calculated one from the Open Quantum Materials Database"}, "ground_state": {"method": "r²SCAN", "program": "dft", "energy_above_hull_meV_per_atom": 91}, "notes_on_the_results": {"notes": ["By their coarse meshes of k-points, the list's energies can be several meV off.", "Another structure of this formula, one from Alexandria in space group C2/m, lies 13 meV per atom below the crystal.", "The magnetic order is undecided, since the lowest states are too close to rank with confidence. The values are for one of them. Spins are opposed in all of the Cu1–Cu1 pairs at 3.40 Å and in all of the Cu2–Cu2 pairs at 3.40 Å. The spins form alternating (011) layers, 2.9 Å apart. DFT often gives a metal weak moments that the real one lacks, so this one's may not be real.", "This is the lowest state found from nine collinear starts. The list's distances and energies, per Cu, are from rougher runs with fewer k-points, on the structure relaxed from parallel spins. With the full k-points, and relaxed only where that promised a gain, this state lies 1.8 meV per Cu below the state without moments. Relaxing this order promised next to no gain, so its structure is the one to which the parallel start relaxed."]}}